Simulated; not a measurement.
{"fragment": "CHCCHCCHC", "formula": "C6H3", "face": "Rh(100)", "about": "Part of a network of reactions for the thermal atomic layer deposition of Rh on itself. The slab was cut from the crystal at rev-vdW-DF2's lattice (a = 3.811 Å), and is 7.6 Å thick, with its lowest 60% of atoms held. In rev-vdW-DF2 its surface energy is 14% above that of the lowest face that was tried, (111). In rev-vdW-DF2's tests of this slab with Cl, CO and an adatom, a finer k-mesh than the energies' moved an energy of adsorption by up to 0.01 eV (0.6%), a wider cell (where the site was the same) by 0.007 eV (0.4%), and more held layers by 0.02 eV (1.1%), where the percentages are of those energies' mean size.", "method": "Plane-wave PAW DFT. rev-vdW-DF2 made the structures and vibrations, from starts that learned potentials proposed, and r²SCAN+rVV10, optB88-vdW and RPBE are single points on those structures. optB88-vdW is close kin to rev-vdW-DF2, so their agreement shows little, and RPBE has no dispersion, so it binds large fragments too weakly. A star marks what is adsorbed. Each fragment is alone in its cell on a clean face, where a film that grows is crowded and rough. Energies are electronic, with no zero-point energy unless they say so. The slab is Rh80, with its lowest 48 atoms held, in a cell of 1.16 nm² by 22.5 Å, with a dipole correction. Its k-mesh is 2×2 shifted for structures and 3×3 for energies, which are extrapolated from a Gaussian smearing of 0.2 eV. Each energy had a search for lower electronic states. rev-vdW-DF2's also tested for a magnet, and the other methods have spin only where it found one. Free molecules and solids were relaxed in rev-vdW-DF2 too, in cells and meshes of their own, and each method has one cutoff for them and the slab. Atoms count as bonded within 1.22 times the sum of their covalent radii plus 0.1 Å, and hollows of different stacking aren't told apart. Wavenumbers are with the slab held still, so by the reduced mass the stretch of a bond to one of its atoms is too low, by up to about half where that atom is much the lighter.", "search": "The learned potential PET-MAD relaxed 112 starts, which were made by docking it at random sites. It then tried 96 changes to the lowest. Another learned potential relaxed 144 more starts. DFT relaxed 2 of the proposed structures.", "known_errors": ["Against 9 binding energies of H, O and small molecules on Ru, Rh and Ir, derived from measurements, the mean absolute error was 0.33 eV (29% of the mean size) in rev-vdW-DF2, 0.49 (43%) in r²SCAN+rVV10, 0.33 (29%) in optB88-vdW and 0.29 (25%) in RPBE. In rev-vdW-DF2, all of them were too strong. RPBE's error is mostly that of NH₃ and two alkanes, which it binds too weakly or not at all. In rev-vdW-DF2, 7 differences between them of over 0.2 eV (0.61 on average) were 25% off, and 100% had the right sign. So rev-vdW-DF2 missed our pass mark (0.2 eV and 25%, with differences under 50% off and 85% right in sign). Trends between faces are barely tested. No measured case had a halogen, a precursor or a large ligand, or was on Mo or a compound.", "A random 75 early fragments were searched again, about three times as hard and from another seed. In rev-vdW-DF2 that found a state over 0.1 eV lower (3% of a mean formation energy) in 6 of them, by at most 0.8 eV. The larger ones among them had had about 50 to 65 starts on PET-MAD, where later ones have 112."], "first_starts_that_became_something_else_on_PET-MAD": {"CHCCHCCC* + H*": 5, "CCHCCHCC* + H*": 2, "CCHC(CH)CHC*": 1, "cyclo[C(CH)CH(C)CCH]*": 1, "others": 3}, "formation_energy_eV": {"reaction": "6 CH4(g) → CHCCHCCHC* + 10.5 H2(g)", "rev-vdW-DF2": 5.54, "r²SCAN+rVV10": 6.08, "optB88-vdW": 5.79, "RPBE": 7.77, "range": "2.23 eV, 35% of their mean size (0.54 eV without RPBE)", "signs": "agree"}, "in_rev-vdW-DF2": {"bonded": "C to 4 Rh; C to 1 Rh (×2); C to 2 Rh (×3)", "bonds_to_the_slab_Å": {"C1–Rh(s)": [2.01, 2.04, 2.21, 2.29], "C2–Rh(s)": [2.18], "C4–Rh(s)": [2.07, 2.16], "C5–Rh(s)": [2.25], "C7–Rh(s)": [2.0, 2.1], "C8–Rh(s)": [2.08, 2.09]}, "own_bonds_Å": {"C1–C2": 1.45, "C2–H3": 1.1, "C2–C4": 1.43, "C4–C5": 1.45, "C5–H6": 1.1, "C5–C7": 1.43, "C7–C8": 1.42, "C8–H9": 1.1}, "bader_charge_e": -0.88, "bader_charges_e": {"C1": -0.39, "C2": -0.05, "H3": 0.07, "C4": -0.18, "C5": -0.04, "H6": 0.06, "C7": -0.21, "C8": -0.21, "H9": 0.07}, "work_function_eV": {"clean": 5.37, "with_it": 4.8}, "d_band_centre_of_the_bonded_atoms_when_clean_eV": -1.69, "largest_move_of_a_slab_atom_Å": 0.17, "wavenumbers_cm-1": "189 275 282 315 329 380 391 430 434 439 486 521 595 686 786 816 983 1014 1046 1079 1164 1229 1326 1387 2963 2980 3006", "poses_and_their_eV_above_it_on_the_structures_mesh": [["C to 4 Rh; C to 1 Rh (×2); C to 2 Rh (×3)", 0.0], ["C to 3 Rh; C to 1 Rh (×2); C to 2 Rh (×3)", 0.77]], "structure_Å": "C1 0.00 0.00 1.03; C2 -0.42 -0.97 2.02; H3 -1.01 -0.74 2.92; C4 0.03 -2.26 1.57; C5 -0.40 -3.57 2.02; H6 -1.05 -3.64 2.91; C7 0.15 -4.73 1.41; C8 0.07 -6.15 1.51; H9 0.03 -6.66 2.48; Rh(s) 1.38 1.13 0.10; Rh(s) 1.37 -1.61 0.14; Rh(s) -1.32 1.22 0.06; Rh(s) -1.37 -1.48 0.12; Rh(s) -1.40 -4.18 0.10; Rh(s) 1.48 -4.26 -0.01; Rh(s) 1.37 -6.92 0.09; Rh(s) -1.28 -6.88 0.09"}, "run_times": ["a search for a fragment's poses with the learned potential PET-MAD (89 atoms): 772 s on 16 vCPUs (AMD EPYC).", "relaxations with a learned potential, and not DFT (89 atoms): 28 s on one shared H100.", "rev-vdW-DF2 relaxation of a slab, 3 runs (80 to 89 atoms): 67 to 318 s each on 16 vCPUs (Intel Xeon).", "rev-vdW-DF2 single point on a slab, with a search for lower electronic states, 3 runs (80 to 89 atoms): 26 to 927 s each on 16 vCPUs (AMD EPYC, Intel Xeon).", "r²SCAN+rVV10 single point on a slab, with a search for lower electronic states, 2 runs (80 to 89 atoms): 236 to 309 s each on 16 vCPUs (AMD EPYC, Intel Xeon).", "optB88-vdW single point on a slab, with a search for lower electronic states, 2 runs (80 to 89 atoms): 60 to 98 s each on 16 vCPUs (AMD EPYC, Intel Xeon).", "RPBE single point on a slab, with a search for lower electronic states, 2 runs (80 to 89 atoms): 41 to 115 s each on 16 vCPUs (Intel Xeon).", "rev-vdW-DF2 force constants of an adsorbate by finite differences in the DFT code, 2 runs (89 atoms): 640 to 697 s each on 16 vCPUs (AMD EPYC, Intel Xeon)."]}